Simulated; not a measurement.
{"formula": "WMoRu6", "space_group": "P-6m2", "property": "electric field gradients and quadrupole couplings", "method": {"name": "r²SCAN", "program": "dft", "known_error": "In our tests on 74 crystals, 83 quadrupole couplings of various elements lay typically 10% from the measured ones, and within 25% four times in five, though small ones can be far off."}, "notes": ["The gradients are for atoms at rest. Vzz is the tensor's principal value of largest size. A coupling is the size of eQVzz/h, for the isotope's tabulated quadrupole moment Q (Stone, IAEA, INDC(NDS)-0833, 2021). A site's number counts its element's sites in the structure's order.", "Spin–orbit coupling is left out, which can move the gradients at and beside W. In our tests it moved some heavy elements' by next to nothing, and Bi's in Bi₂Se₃ by over half.", "We haven't compared a gradient at W with measurement, so the known error doesn't cover it."], "caution": "Some of these results are doubtful; see the notes after them.", "values": {"sites": {"W": {"Vzz_1e21_V_per_m2": -7.5, "asymmetry": 0.0}, "Mo": {"Vzz_1e21_V_per_m2": -3.29, "asymmetry": 0.0, "Vzz_axis": "along c", "isotope": "95Mo", "quadrupole_coupling_size_MHz": 1.75, "highest_NQR_line_MHz": 0.525}, "Ru1": {"Vzz_1e21_V_per_m2": 1.76, "asymmetry": 0.52, "isotope": "101Ru", "quadrupole_coupling_size_MHz": 19.6, "highest_NQR_line_MHz": 5.6}, "Ru2": {"Vzz_1e21_V_per_m2": -2.88, "asymmetry": 0.23, "isotope": "101Ru", "quadrupole_coupling_size_MHz": 32.0, "highest_NQR_line_MHz": 9.5}}}, "structure": {"cell": {"a": 5.466, "c": 4.331}, "sites": [["W", "1a", 0, 0, 0], ["Mo", "1d", "1/3", "2/3", 0.5], ["Ru", "3j", 0.4996, 0.5004, 0], ["Ru", "3k", 0.8331, 0.1669, 0.5]], "relaxed_in": "r²SCAN", "starting_structure": "a calculated one from the Open Quantum Materials Database"}, "ground_state": {"method": "r²SCAN", "program": "dft", "energy_above_hull_meV_per_atom": 0, "magnetic_order": "none"}, "notes_on_the_results": {"notes": ["By Löwdin's projections, Mo's d orbitals hold 5.19 electrons, and dxy + dx²−y² − (dxz + dyz)/2 − dz² is −0.06, with z along the axis of Vzz. These counts move charge from anions to cations, so they compare only between sites with like neighbours, and to about 0.03 electron. A positive imbalance makes Vzz more positive, but uneven p orbitals, which aren't counted, often outweigh it.", "At W, Ru1 and Ru2, a coarser mesh of k-points may change the gradient by up to a quarter, or by 0.04 × 10²¹ V/m² where it is small."]}, "run_times": {"this_property": ["r²SCAN single point with electric field gradients (8 atoms, 4,275 k-points): 26 s on 16 vCPUs (AMD EPYC).", "r²SCAN single point with electric field gradients (8 atoms, 2,160 k-points): 43 s on 4 vCPUs (AMD EPYC).", "r²SCAN single point (8 atoms, 972 k-points): 31 s on 4 vCPUs (AMD EPYC).", "Together these used 12 vCPU-minutes."]}}